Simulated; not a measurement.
{"formula": "NiPtF6", "space_group": "Fm-3m", "property": "refractive index and optical absorption", "method": {"name": "r²SCAN+U by independent particles, moved to HSE06's gap, without excitons, local fields, phonons or spin–orbit coupling", "program": "dft", "known_error": "We have no test on magnets, and in our tests on 54 other crystals with direct gaps over 1.2 eV, it missed the refractive index measured below the gap by 3% on average."}, "notes": ["In a magnet one shift for all transitions is crude, and those within an ion's own shell, which colour many such crystals, are missing. Its magnetic order, with its orbitals, has less symmetry than the given structure, and so adds to any difference between polarisations. Domains, or warmth, would average that part out. If p, d or f levels of Pt form a band edge, spin–orbit coupling mixes them, which can brighten a weak or forbidden transition, though not one that parity forbids.", "Spin–orbit coupling, which is left out, narrows the band gap by an estimated 0.23 eV, and may move the onsets by as much.", "The onsets share the error of HSE06's gap. In our tests on 44 magnetic insulators of 3d metals, HSE06 missed the measured gap, mostly an edge of absorption, by 0.7 eV on average, and was usually too wide.", "The remaining notes are on the crystal's structure and ground state.", "In our tests on five chlorides and bromides, the gap in r²SCAN with a U was up to 1.5 eV too narrow. We have tested no fluoride, whose gap may be several eV too narrow.", "With spin–orbit coupling a gap in r²SCAN+U is usually too narrow, so it needn't be nearer the real one than the gap without.", "r²SCAN+U can choose the wrong magnetic order, or give one to a crystal that really has none."], "caution": "The crystal's structure or ground state is in some doubt; see the notes after the results.", "structure": {"cell": {"a": 7.844}, "sites": [["Ni", "4a", 0, 0, 0], ["Pt", "4b", 0.5, 0.5, 0.5], ["F", "24e", 0.2531, 0, 0]], "relaxed_in": "r²SCAN+U (U = 2.4 eV on Ni)", "starting_structure": "a calculated one from the Alexandria database"}, "values": {"refractive_index_at_long_wavelengths": 1.62, "electronic_permittivity": 2.62, "refractive_index_at_589_nm": 1.65, "abbe_number": 31, "onset_of_direct_absorption_at_1_per_μm_eV": 4.02, "onset_above_band_gap_eV": 0.21, "onset_of_direct_absorption_at_10_per_μm_eV": 5.88, "direct_absorption_at_589_nm_per_μm": 0, "efficiency_of_an_ideal_solar_cell_0.5_μm_thick_by_direct_absorption_percent": 0.0}, "ground_state": {"method": "r²SCAN+U", "program": "dft", "energy_above_hull_meV_per_atom": 91, "magnetic_order": "antiferromagnetic"}, "notes_on_the_results": {"notes": ["Every transition is moved up by 1.61 eV, which makes the least direct gap 3.82 eV, as in HSE06. That is also its band gap.", "The transition across r²SCAN+U's least direct gap is forbidden or nearly so: its Kane energy 2|p|²/m is under 0.01 eV. The first transition at that point whose mean Kane energy is 1 eV or more lies 2.81 eV higher.", "The polarisations' onsets lie close together: their spread, from where one reaches 1 per μm to where all do, is 0.02 eV.", "Up to 11 eV, the mean ε₂, smoothed by 0.1 eV, has peaks of 5.7 at 6.4 eV, 3.3 at 8.6 eV and 3.8 at 9.6 eV.", "The remaining notes are on the crystal's structure and ground state.", "The crystal lies 91 meV per atom above another structure of this formula, a measured one (COD 1536617) in space group R-3."]}, "run_times": {"this_property": ["HSE06 single point with band energies (16 atoms, 32 k-points, bands at 1 k-point, spin-polarised): 39 s on 16 vCPUs (Intel Xeon).", "r²SCAN+U single point with independent-particle optics (16 atoms, 256 k-points, 149 bands, k·p interpolation between the k-points, spin-polarised): 39 s on 16 vCPUs (Intel Xeon).", "r²SCAN+U single point with independent-particle optics (16 atoms, 256 k-points, 1 k-point for the optics, 44 empty bands, spin-polarised): 34 s on 16 vCPUs (AMD EPYC).", "Together these used 30 vCPU-minutes."]}}